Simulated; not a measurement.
{"title": "H₂O breaking the Si–Ge back bond of (*Ge)(*GeH)(*Si)Si(OH), with a second H₂O as the proton's relay, on Si₀.₅Ge₀.₅(100)-(2×1), with one H on each dimer atom, at site 2", "sort": "cleavage of a back bond", "process": "chemical etching, by neutral molecules or atoms in a vacuum, with no ions, light or solvent", "equation": "(*Ge)(*GeH)(*Si)Si(OH) + H₂O(g) + H₂O(g) → (*GeH)(*Si)Si(OH)₂ + *GeH + H₂O(g)", "notation": "A star marks an atom that is bound to the rest of the solid, a dot a dangling bond, and (g) one molecule or atom in the gas.", "surface": "Si₀.₅Ge₀.₅(100)-(2×1), with one H on each dimer atom. On the reacting Si atom, OH took the place of H.", "molecules": ["H₂O, water"], "series": [{"series": "A molecule breaks one of a surface atom's bonds (the etchant: H₂O; the surface: Si₀.₅Ge₀.₅(100)-(2×1), with one H on each dimer atom; the site: 2; the bond: to *Ge (a back bond); the atom's end groups: (OH); the atom's bonds to the solid: 3)", "what_changes": "the proton's relay", "here": "H₂O"}, {"series": "A molecule breaks one of a surface atom's bonds (the etchant: H₂O; the proton's relay: H₂O; the surface: Si₀.₅Ge₀.₅(100)-(2×1), with one H on each dimer atom; the site: 2; the atom's end groups: (OH); the atom's bonds to the solid: 3; the kind of bond: one to the solid)", "what_changes": "the bond", "here": "to *Ge (a back bond)"}, {"series": "A molecule breaks one of a surface atom's bonds (the etchant: H₂O; the proton's relay: H₂O; the atom's end groups: (OH); the atom's bonds to the solid: 3; the kind of bond: one to the solid)", "what_changes": "the surface and its site, and where an atom has unlike bonds the one that breaks", "here": "Si₀.₅Ge₀.₅(100)-(2×1), with one H on each dimer atom; site 2; (*Ge)(*GeH)(*Si)Si(OH); bond to *Ge (a back bond)"}, {"series": "A molecule breaks one of a surface atom's bonds (the etchant: H₂O; the proton's relay: H₂O; the surface: Si₀.₅Ge₀.₅(100)-(2×1), with one H on each dimer atom; the site: 2; the atom's end groups at first: (OH); the kind of bond: one to the solid; the earlier steps' gas: H₂O)", "what_changes": "the number of earlier steps on that atom, and where an atom has unlike bonds the one that breaks", "here": "0, (*Ge)(*GeH)(*Si)Si(OH), bond to *Ge (a back bond)"}], "method": {"slab": "The slab was cut from the bulk crystal, with 7 atomic layers and an H-capped back. The lowest 2 layers and their H are held. For this record DFT relaxed all but the 32 held atoms of the slab's 81 (Ge₂₈Si₂₈H₂₄O), in a periodic cell of 11.07 by 11.07 Å at 90° (1.22 nm²) that is 27.5 Å high. The cell's sides and the held atoms' places were set beforehand, with our DFT code, another plane-wave PAW code.", "dft": "Plane-wave PAW DFT in VASP 6.6.1, with a cutoff of 500 eV, a 2×2 mesh of k-points shifted from Γ by 0.5 and 0.5 of a step, Gaussian smearing of 0.01 eV and a dipole correction. Each gas is one molecule in a box, at the same cutoff. The PAW datasets are VASP's Ge_GW, Ge_d, H_GW, O_GW_new and Si, whose projectors are applied in real space on slabs. Of an element's two, the one with the d shell as valence is for its atoms in the bonds that the search named, those that leave, those bound to N, O or F before the step, and a gas's. Structures were converged on r²SCAN+rVV10's own forces, to 0.03 eV/Å unless a doubt says otherwise, by our optimiser, in which a learned potential only chooses the next point. Each energy is then a single point from a fresh start, with its total moment held at a whole number. Where a closed shell on a slab had orbitals that polarise easily, or a narrow gap, a start with opposed moments was tried too, and a triplet if that won, if the gap was narrow or, in r²SCAN+rVV10, if one atom had filled and empty levels close together. A molecule with a small gap was tried at other total moments. Other methods began from r²SCAN+rVV10's moments, and on a slab kept an open shell's total. The lowest state is given, and that search can miss a lower one. The values in HSE06-D3(BJ), rev-vdW-DF2 and RPBE are such single points on r²SCAN+rVV10's structures, and not those methods' own minima or saddles. RPBE has no dispersion term, so can put a state that dispersion binds, as it does a large adsorbed molecule, far too high. Short launches in RPBE start each run, seed its spins, and print the charges of r²SCAN+rVV10's orbitals, which they then hold still. Their energies and forces, of which VASP can warn, aren't used. HSE06's exact exchange is on VASP's coarser grid (PRECFOCK = Fast), which by an estimate puts about 1% of such cases off by 0.02 to 0.05 eV, or over 10% of a small value.", "search": "Paths were searched with the potential PET-MAD (PET-MAD-S 1.6, learned from r²SCAN without spin), with D3(BJ) added. From 1 choice of reacting atoms it relaxed 179 poses with the bonds half made, tried to climb from 26 of them to saddles, and drove the bonds from 16 other starts, and found 25 paths, repeats included. 7 of the lowest paths were then tried in DFT. The record gives one that runs downhill from the gas if there is one, and otherwise the lowest, preferring those without side reactions. Each saddle has a negative curvature in DFT, and was followed down on both sides. A lower path, or another reaction altogether, may exist. Any barrier between the gas and the path's start wasn't searched for in DFT. Beside those counts, a second search from 40 new starts, with another learned potential, offered DFT two further paths. The lowest product was also sought by a second search, from new starts. Adsorbed forms were then sought again, by 236 relaxations on PET-MAD, this time also keeping those in which a proton passes to a base. DFT relaxed none of the new forms.", "clusters": "A value “on a cluster” is the slab's in HSE06-D3(BJ), plus the named method's less HSE06-D3(BJ)'s on H20Ge6O3Si3, which is cut from each structure around the reacting atoms, with H on its 12 cut bonds. A gas is its own cluster. Those runs are PySCF's, all-electron and scalar-relativistic (X2C), with density fitting and no counterpoise correction. The functionals are in x2c-TZVPPall with added diffuse functions, and the VV10 and rVV10 terms are evaluated on densities that were converged without them. Whatever the cluster leaves out, such as most of a molecule's binding by dispersion, stays the hybrid's. As a test of the cut, the change from r²SCAN+rVV10 to HSE06-D3(BJ) in the barrier differs by 0.00 eV between cluster and slab, or 0% of that value. In six steps of deposition, ωB97M-V's values on a cluster lay a mean 0.07 eV (6%) from its values on the whole slab in our DFT code, mostly binding more, and 0.19 eV (25%) for one adsorption.", "zero_point_terms": "They are harmonic, from the vibrations of 17 atoms at and around the reacting bonds, with all the others held. DFT's are from central differences of 0.03 Å, which soften the turning of an X–H, so that a free H₂'s or HF's reads up to about 200i cm⁻¹. "}, "known_errors": ["Where 17 saddles from the same search were set against experiments, mostly for small molecules on silicon and metals, r²SCAN+rVV10's energy from the gas was off by 0.38 eV on average (70% of their mean size), and too low in 16. Against seven measured activation energies of eliminations from silanes, halodisilanes and germanes in the gas, r²SCAN+rVV10 with zero-point terms was off by 0.18 eV on average (8%), and missed our mark on the changes between like reactions (0.28 eV off, or about 100% of their mean size). On those molecules ωB97M-V (7%) and CCSD(T) (5%) met our marks. The highest step of one atom's removal didn't predict the measured activation energies of eight whole etches of Si and SiO₂, and missed our mark. Three of those, all by halogens or their atoms, had a stage for which no path to a stable product was found, and the other five were off by 0.8 eV on average (about 80%). These checks, and any counts of repeated searches, are from calculations in our DFT code, another code. The quickest 26 of 28 steps that were searched afresh in both codes had the same sort of outcome, though in one a search found only a part of the path. Their r²SCAN+rVV10 barriers and other energies differed by a mean 0.018 eV (under 2%), and by at most 0.05 eV but for two reaction energies (0.13 and 0.28 eV), whose searches probably found different products. The other 2 weren't compared.", "In a random 44 steps with a whole barrier, a harder search from another seed moved that by a mean 0.04 eV (3%), and lowered no highest saddle by over 0.05 eV, but in two it found only a barrier 0.3 or 0.5 eV (5 or 48%) higher. Of eight with a partial or stray path, it lowered one by 1.05 eV (75% of those barriers' mean). Of 11 with no barrier, it gave a saddle in one. ", "Energies are electronic ones, extrapolated to no smearing, with no zero-point, thermal or entropy terms and no spin–orbit coupling. They hold for this slab and coverage, and the slab's size wasn't varied for this case.", "A lower adsorbed form may still lie nearby. "], "doubts": ["The alloy is one random arrangement, with each layer half Ge and every dimer Si–Ge, whereas Ge gathers at a real face."], "reacting_bonds": {"mechanism_searched": "The reacting Si atom gains OH, and the Ge atom from which it parts gains H. The proton goes by way of a second H₂O, which takes it and gives up one of its own.", "site_and_mechanism": "by a relay", "bonds_to_form": ["Si49–O82", "O85–H83", "Ge41–H86"], "bonds_to_break": ["O82–H83", "O85–H86", "Si49–Ge41"]}, "outcome": "One saddle was found on the path.", "values": [{"quantity": "barrier", "definition": "The energy of the saddle less that of the adsorbed complex. The path itself starts 0.33 eV above the latter, and no barrier between those two was calculated.", "eV": {"r²SCAN+rVV10": 1.51, "HSE06-D3(BJ)": 1.68, "rev-vdW-DF2": 1.47, "RPBE": 1.76, "ωB97M-V on a cluster": 1.7}, "agreement": "The slab's 3 methods with dispersion span 0.21 eV, or 14% of r²SCAN+rVV10's value.", "zero_point_term_to_add_eV": {"r²SCAN+rVV10": -0.12}}, {"quantity": "saddle's energy from the gas", "definition": "The energy of the saddle less that of the reactants apart. It's negative where the saddle lies below the gas's level.", "eV": {"r²SCAN+rVV10": 0.51, "HSE06-D3(BJ)": 0.78, "rev-vdW-DF2": 0.57, "RPBE": 1.54, "ωB97M-V on a cluster": 0.83}, "agreement": "The slab's 3 methods with dispersion agree on the sign, and span 0.27 eV, or 53% of r²SCAN+rVV10's value. RPBE, without dispersion, has the same sign as r²SCAN+rVV10.", "zero_point_term_to_add_eV": {"r²SCAN+rVV10": 0.07}}, {"quantity": "reverse barrier", "definition": "The energy of the saddle less that of the path's end.", "eV": {"r²SCAN+rVV10": 1.16, "HSE06-D3(BJ)": 1.22, "rev-vdW-DF2": 1.04, "RPBE": 1.16, "ωB97M-V on a cluster": 1.43}, "agreement": "The slab's 3 methods with dispersion span 0.18 eV, or 16% of r²SCAN+rVV10's value.", "zero_point_term_to_add_eV": {"r²SCAN+rVV10": -0.04}}, {"quantity": "adsorption energy", "definition": "The energy of the adsorbed complex less that of the reactants apart. It's negative where the gas binds, before it reacts. Only places near the reacting sites were searched.", "eV": {"r²SCAN+rVV10": -1.0, "HSE06-D3(BJ)": -0.9, "rev-vdW-DF2": -0.9, "RPBE": -0.21, "ωB97M-V on a cluster": -0.87}, "agreement": "The slab's 3 methods with dispersion agree on the sign, and span 0.10 eV, or 10% of r²SCAN+rVV10's value. RPBE, without dispersion, has the same sign as r²SCAN+rVV10.", "zero_point_term_to_add_eV": {"r²SCAN+rVV10": 0.19}}, {"quantity": "reaction energy", "definition": "The energy of the products apart less that of the reactants apart. It's negative where the step releases energy. The surface after was relaxed from this path's end, and may not be in its lowest form.", "eV": {"r²SCAN+rVV10": -0.22, "HSE06-D3(BJ)": -0.05, "rev-vdW-DF2": -0.09, "RPBE": 0.36, "ωB97M-V on a cluster": -0.2}, "agreement": "The slab's 3 methods with dispersion agree on the sign, and span 0.17 eV, or 77% of r²SCAN+rVV10's value. RPBE, without dispersion, has the opposite sign to r²SCAN+rVV10.", "zero_point_term_to_add_eV": {"r²SCAN+rVV10": 0.02}}, {"quantity": "reaction energy to the lowest product found", "definition": "The same equation's energy, to the lowest product of a separate search over sites and conformers, which a learned potential proposed and DFT relaxed. No path to that product was calculated. This case's series take this value. Its route or site: by a relay. In it Ge41 is bonded to H86, Ge36, Ge33 and Ge56; Si49 is bonded to O82, O80, Ge52 and Si42; O82 is bonded to H84 and Si49; H86 is bonded to Ge41.", "eV": {"r²SCAN+rVV10": -0.28, "HSE06-D3(BJ)": -0.1, "rev-vdW-DF2": -0.14, "RPBE": 0.33}, "agreement": "The slab's 3 methods with dispersion agree on the sign, and span 0.18 eV, or 64% of r²SCAN+rVV10's value. RPBE, without dispersion, has the opposite sign to r²SCAN+rVV10."}, {"quantity": "reaction energy before anything leaves", "definition": "The energy of the path's end less that of the reactants apart.", "eV": {"r²SCAN+rVV10": -0.65, "HSE06-D3(BJ)": -0.44, "rev-vdW-DF2": -0.47, "RPBE": 0.39, "ωB97M-V on a cluster": -0.6}, "agreement": "The slab's 3 methods with dispersion agree on the sign, and span 0.21 eV, or 32% of r²SCAN+rVV10's value. RPBE, without dispersion, has the opposite sign to r²SCAN+rVV10.", "zero_point_term_to_add_eV": {"r²SCAN+rVV10": 0.11}}, {"quantity": "desorption energy of what leaves", "definition": "The energy of the products apart less that of the path's end. It includes the surface's relaxation afterwards, and no barrier to it was searched for.", "eV": {"r²SCAN+rVV10": 0.43, "HSE06-D3(BJ)": 0.39, "rev-vdW-DF2": 0.37, "RPBE": -0.03, "ωB97M-V on a cluster": 0.4}, "agreement": "The slab's 3 methods with dispersion agree on the sign, and span 0.06 eV, or 14% of r²SCAN+rVV10's value.", "zero_point_term_to_add_eV": {"r²SCAN+rVV10": -0.09}}], "rate_constants": {"about": "log₁₀ of rates in s⁻¹ over one saddle at one site, by harmonic transition-state theory. Each takes its method's energies, and r²SCAN+rVV10's quantum vibrations of the atoms that the zero-point terms cover, with those under 50 cm⁻¹ raised to that. The spread is that of the methods with dispersion. It isn't the whole error, since tunnelling, other paths, anharmonic motion and the other atoms' entropy are left out. None is given where a barrier is too low for the theory, or from a molecule that the method binds by under 3kT. They haven't been checked against measurements, and aren't rates of growth or etching.", "tables": [{"of": "From the adsorbed complex over the saddle. The molecule can desorb instead, so this doesn't rank gases by how readily they react.", "rates": [{"celsius": 25, "log10_per_second": {"r²SCAN+rVV10": -12.3, "HSE06-D3(BJ)": -15.2, "rev-vdW-DF2": -11.5, "RPBE": null, "ωB97M-V on a cluster": -15.5}, "spread_in_decades": 4.0}, {"celsius": 250, "log10_per_second": {"r²SCAN+rVV10": -2.5, "HSE06-D3(BJ)": -4.1, "rev-vdW-DF2": -2.0, "RPBE": null, "ωB97M-V on a cluster": -4.3}, "spread_in_decades": 2.3}, {"celsius": 600, "log10_per_second": {"r²SCAN+rVV10": 2.7, "HSE06-D3(BJ)": 1.8, "rev-vdW-DF2": 3.0, "RPBE": null, "ωB97M-V on a cluster": 1.7}, "spread_in_decades": 1.3}]}, {"of": "Backwards from the path's end over the saddle. The molecule can desorb instead, so this doesn't rank gases by how readily they react.", "rates": [{"celsius": 25, "log10_per_second": {"r²SCAN+rVV10": -6.8, "HSE06-D3(BJ)": -7.7, "rev-vdW-DF2": -4.6, "RPBE": null, "ωB97M-V on a cluster": -11.3}, "spread_in_decades": 6.7}, {"celsius": 250, "log10_per_second": {"r²SCAN+rVV10": 1.2, "HSE06-D3(BJ)": 0.7, "rev-vdW-DF2": 2.5, "RPBE": null, "ωB97M-V on a cluster": -1.3}, "spread_in_decades": 3.8}, {"celsius": 600, "log10_per_second": {"r²SCAN+rVV10": 5.4, "HSE06-D3(BJ)": 5.1, "rev-vdW-DF2": 6.2, "RPBE": null, "ωB97M-V on a cluster": 3.9}, "spread_in_decades": 2.3}]}]}, "states": {"about": "All of these are r²SCAN+rVV10's, unless a key names another method. An atom's number is its place in the cell, and a bonded neighbour is any atom within about 1.3 times the sum of the covalent radii, which at a saddle can be a mere contact. Energies count from the surface before the step, with any arriving gas far away. An imaginary wavenumber is from DFT's curvature along a direction that the optimiser's model gave, so its size is roughly a lower limit. Stiff vibrations are the harmonic ones above 1300 cm⁻¹, of the atoms around the reacting bonds alone. A slab's gap and edges are those of the whole thin slab at its k-points, surface states and underside included, so they aren't the material's own. Those points omit Γ, so they can overstate even the slab's gap, and serve only to compare states. Where a molecule has no bound empty level, its LUMO is a state of its box. The dipole is the whole cell's, and is positive where its positive end is on top. Bader's charges are left out where their basins were doubtful, and on a slab with covalent bonds between like atoms, where their signs can mislead. Hirshfeld's are on another scale, and are usually several times smaller. ", "in_order": [{"state": "the surface before the step", "is": "a minimum", "lengths_Å": {"Si49–Ge41": 2.4}, "stiff_vibrations_per_cm": [2065, 2070, 3816], "bonded_neighbours_Å": {"Ge41": "Si49 2.40, Ge36 2.44, Ge56 2.45, Ge33 2.45", "Si49": "O80 1.66, Si42 2.36, Ge41 2.40, Ge52 2.47"}, "hirshfeld_charges_e": {"Ge41": -0.02, "Si49": 0.18}, "gap_eV": {"r²SCAN+rVV10": 1.63, "HSE06-D3(BJ)": 2.02}, "band_edges_from_the_vacuum_eV": {"r²SCAN+rVV10": {"highest_filled": -4.92, "lowest_empty": -3.29}, "HSE06-D3(BJ)": {"highest_filled": -5.13, "lowest_empty": -3.11}}, "dipole_e_Å": 0.1}, {"state": "the first arriving gas", "is": "a molecule of H₂O", "lengths_Å": {"O82–H83": 0.96}, "stiff_vibrations_per_cm": [1629, 3778, 3882], "bonded_neighbours_Å": {"O82": "H83 0.96, H84 0.96", "H83": "O82 0.96"}, "hirshfeld_charges_e": {"O82": -0.31, "H83": 0.15}, "homo_lumo_gap_eV": {"r²SCAN+rVV10": 7.19, "HSE06-D3(BJ)": 7.95}}, {"state": "the second arriving gas", "is": "a molecule of H₂O", "lengths_Å": {"O85–H86": 0.96}, "stiff_vibrations_per_cm": [1629, 3778, 3882], "bonded_neighbours_Å": {"O85": "H86 0.96, H87 0.96", "H86": "O85 0.96"}, "hirshfeld_charges_e": {"O85": -0.31, "H86": 0.15}, "homo_lumo_gap_eV": {"r²SCAN+rVV10": 7.19, "HSE06-D3(BJ)": 7.95}}, {"state": "the adsorbed complex", "is": "a minimum off the path, the lowest that was found with the gas whole, which may lie at another site", "energy_eV": -1.0, "lengths_Å": {"O85–H83": 2.78, "O82–H83": 0.97, "O85–H86": 0.96, "O85–H81": 1.68, "H83–O80": 1.91}, "bonded_neighbours_Å": {"O80": "H81 0.99, Si49 1.65", "H81": "O80 0.99", "O82": "H84 0.96, H83 0.97", "H83": "O82 0.97", "O85": "H86 0.96, H87 0.98", "H86": "O85 0.96"}, "hirshfeld_charges_e": {"O80": -0.29, "H81": 0.11, "O82": -0.25, "H83": 0.12, "O85": -0.24, "H86": 0.15}, "gap_eV": {"r²SCAN+rVV10": 1.64, "HSE06-D3(BJ)": 2.03}, "dipole_e_Å": -0.03}, {"state": "the path's start", "is": "a minimum", "energy_eV": -0.67, "lengths_Å": {"Si49–O82": 2.57, "O85–H83": 1.73, "Ge41–H86": 3.3, "O82–H83": 0.99, "O85–H86": 0.97, "Si49–Ge41": 2.41}}, {"state": "the saddle", "is": "a saddle", "energy_eV": 0.51, "lengths_Å": {"Si49–O82": 1.7, "O85–H83": 1.02, "Ge41–H86": 1.81, "O82–H83": 1.51, "O85–H86": 1.22, "Si49–Ge41": 3.46}, "angles_deg": {"H83–O82–Si49": 128, "Ge41–Si49–O82": 75, "O82–H83–O85": 154, "H86–O85–H83": 91, "O85–H86–Ge41": 161, "Si49–Ge41–H86": 65}, "imaginary_wavenumber_per_cm": 773, "stiff_vibrations_per_cm": [1453, 1557, 2051, 2063, 2858, 3502, 3741, 3755], "bonded_neighbours_Å": {"Ge41": "H86 1.81, Ge36 2.44, Ge33 2.44, Ge56 2.45", "Si49": "O80 1.67, O82 1.70, Ge52 2.42, Si42 2.45", "O82": "H84 0.97, Si49 1.70", "H83": "O85 1.02", "O85": "H87 0.98, H83 1.02, H86 1.22", "H86": "O85 1.22, Ge41 1.81"}, "hirshfeld_charges_e": {"Ge41": -0.06, "Si49": 0.29, "O82": -0.24, "H83": 0.13, "O85": -0.14, "H86": 0.05}, "gap_eV": {"r²SCAN+rVV10": 1.52, "HSE06-D3(BJ)": 1.9}, "dipole_e_Å": 0.3}, {"state": "the path's end", "is": "a minimum", "energy_eV": -0.65, "lengths_Å": {"Si49–O82": 1.67, "O85–H83": 0.97, "Ge41–H86": 1.54, "O82–H83": 1.83, "O85–H86": 3.15, "Si49–Ge41": 3.64}, "stiff_vibrations_per_cm": [1651, 2031, 2058, 2116, 3573, 3772, 3781, 3790], "bonded_neighbours_Å": {"Ge41": "H86 1.54, Ge36 2.41, Ge33 2.41, Ge56 2.43", "Si49": "O80 1.66, O82 1.67, Ge52 2.44, Si42 2.44", "O82": "H84 0.97, Si49 1.67", "H83": "O85 0.97", "O85": "H87 0.96, H83 0.97", "H86": "Ge41 1.54"}, "hirshfeld_charges_e": {"Ge41": 0.05, "Si49": 0.31, "O82": -0.26, "H83": 0.1, "O85": -0.29, "H86": -0.08}, "gap_eV": {"r²SCAN+rVV10": 1.75, "HSE06-D3(BJ)": 2.15}, "dipole_e_Å": 0.1}, {"state": "the surface after the step", "is": "a minimum", "lengths_Å": {"Si49–O82": 1.65, "Ge41–H86": 1.54, "Si49–Ge41": 3.61}, "stiff_vibrations_per_cm": [2046, 2057, 2098, 3791, 3796], "bonded_neighbours_Å": {"Ge41": "H86 1.54, Ge36 2.40, Ge33 2.41, Ge56 2.43", "Si49": "O82 1.65, O80 1.66, Si42 2.44, Ge52 2.45", "O82": "H84 0.96, Si49 1.65", "H86": "Ge41 1.54"}, "hirshfeld_charges_e": {"Ge41": 0.05, "Si49": 0.31, "O82": -0.29, "H86": -0.08}, "gap_eV": {"r²SCAN+rVV10": 1.75, "HSE06-D3(BJ)": 2.15}, "band_edges_from_the_vacuum_eV": {"r²SCAN+rVV10": {"highest_filled": -4.96, "lowest_empty": -3.21}, "HSE06-D3(BJ)": {"highest_filled": -5.2, "lowest_empty": -3.05}}, "dipole_e_Å": 0.08}, {"state": "the leaving gas", "is": "a molecule of H₂O", "lengths_Å": {"O85–H83": 0.96}, "stiff_vibrations_per_cm": [1636, 3787, 3891], "bonded_neighbours_Å": {"H83": "O85 0.96", "O85": "H87 0.96, H83 0.96"}, "hirshfeld_charges_e": {"H83": 0.15, "O85": -0.31}, "homo_lumo_gap_eV": {"r²SCAN+rVV10": 7.19, "HSE06-D3(BJ)": 7.95}}]}, "structures": {"about": "Positions in Å of the reacting groups and the atoms that hold them, with the vacuum along +z. The minima and saddles are r²SCAN+rVV10's. The slab is periodic in its plane, so two bonded atoms may be printed a cell apart.", "the path's start": "Ge33 2.74 5.48 12.65; Ge36 5.53 2.78 12.39; Ge41 4.25 4.08 14.00; Si42 6.98 6.81 13.86; Si49 6.09 5.08 15.20; Ge52 7.79 3.29 15.12; Ge56 3.26 2.15 15.14; O80 5.99 5.29 16.86; O82 4.40 6.95 15.72; H83 3.72 6.40 16.19; H84 4.93 7.30 16.45; O85 2.60 5.39 17.02; H86 2.78 4.44 16.93; H87 1.66 5.48 16.81", "the saddle": "Ge33 2.72 5.40 12.54; Ge36 5.55 2.87 12.45; Ge41 4.24 4.19 14.03; Si42 7.03 6.78 14.06; Si49 6.95 5.18 15.92; Ge52 8.01 3.11 15.24; Ge56 3.25 2.21 15.09; O80 8.02 5.66 17.11; O82 5.66 5.14 17.02; H83 4.27 5.71 16.86; H84 6.05 5.18 17.91; O85 3.40 5.86 16.36; H86 3.86 5.38 15.34; H87 3.23 6.82 16.26", "the path's end": "Ge33 2.67 5.49 12.55; Ge36 5.55 2.78 12.35; Ge41 4.09 4.02 13.82; Si42 7.03 6.82 14.03; Si49 6.82 5.26 15.90; Ge52 7.93 3.19 15.24; Ge56 3.25 2.18 15.17; O80 7.78 5.74 17.16; O82 5.39 5.20 16.76; H83 3.58 5.36 16.55; H84 5.59 5.29 17.71; O85 2.62 5.46 16.47; H86 5.06 4.99 14.52; H87 2.45 6.37 16.74"}, "run_times": ["relaxations with the learned potential PET-MAD and D3(BJ) (81 atoms): 56 s on 8 vCPUs (AMD EPYC).", "search for the step's paths with the learned potential PET-MAD and D3(BJ) (87 atoms): 1,510 s on 16 vCPUs (Intel Xeon).", "starts for a second search with the learned potential PET-MAD and D3(BJ) (87 atoms): 192 s on 8 vCPUs (Intel Xeon).", "searches for saddles and their ends with a learned potential, and not DFT (87 atoms): 75 s on one shared H100.", "single points on a second search's paths with the learned potential PET-MAD and D3(BJ) (87 atoms): 186 s on 4 vCPUs (AMD EPYC).", "search for the lowest product with the learned potential PET-MAD and D3(BJ), 2 runs (84 to 87 atoms): 242 to 283 s each on 16 vCPUs (AMD EPYC).", "first guesses at the step's saddles with the learned potential PET-MAD and D3(BJ) (84 atoms): 275 s on 16 vCPUs (AMD EPYC).", "relaxations with a learned potential, and not DFT (84 atoms): 38 s on one shared H100.", "checks of the proposed structures with the learned potential PET-MAD and D3(BJ) (84 atoms): 23 s on 8 vCPUs (AMD EPYC).", "search for adsorbed complexes with the learned potential PET-MAD and D3(BJ), 2 runs (87 atoms): 780 to 972 s each on 16 vCPUs (AMD EPYC).", "single points of a molecule or a capped cluster in HSE06-D3(BJ), ωB97M-V, r²SCAN+rVV10, in a triple-zeta basis, in PySCF, 5 runs (26 to 32 atoms): 345 to 721 s each on 16 vCPUs (AMD EPYC, Intel Xeon).", "single points of a molecule or a capped cluster in HSE06-D3(BJ), ωB97M-V, r²SCAN+rVV10, in a triple-zeta basis, in PySCF, 2 runs (3 atoms): 10 to 12 s each on 8 vCPUs (AMD EPYC, Intel Xeon)."]}